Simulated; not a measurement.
{"formula": "Fr2RbGaF6", "space_group": "Fm-3m", "property": "refractive index and optical absorption", "method": {"name": "r²SCAN by independent particles, moved to HSE06's gap, without excitons, local fields, phonons or spin–orbit coupling", "program": "dft", "known_error": "In our tests on 54 crystals with direct gaps over 1.2 eV, it missed the refractive index measured below the gap by 3% on average, while Abbe numbers were about a quarter too high, and absorption near the edge was often only half the measured."}, "notes": ["The onsets rest on HSE06's gap, which is too narrow in such halides, and leave out excitons, which lower a real edge and so take back part of that error. In our tests on five, that gap lay from 1.5 eV under the measured edge of absorption to 0.3 above it.", "The remaining notes are on the crystal's structure and ground state.", "Nearly all the compounds of Fr from which the hull is built are copies of like elements' compounds, so a missing competing phase is likelier than usual.", "The gap of a halide in r²SCAN is typically 25 to 35% too narrow, by our tests."], "caution": "Some of these results are doubtful; see the notes after them.", "structure": {"cell": {"a": 9.241}, "sites": [["Fr", "8c", 0.25, 0.25, 0.25], ["Rb", "4a", 0, 0, 0], ["Ga", "4b", 0.5, 0.5, 0.5], ["F", "24e", 0.2937, 0, 0]], "relaxed_in": "r²SCAN", "starting_structure": "a guess, made by putting other elements into another crystal's structure, with its cell estimated from like compounds, by learned potentials and a fit to DFT's volumes"}, "values": {"refractive_index_at_long_wavelengths": 1.53, "electronic_permittivity": 2.34, "refractive_index_at_589_nm": 1.54, "abbe_number": 89, "onset_of_direct_absorption_at_1_per_μm_eV": 8.3, "onset_above_band_gap_eV": 0.26, "onset_of_direct_absorption_at_10_per_μm_eV": 8.99, "direct_absorption_at_589_nm_per_μm": 0, "efficiency_of_an_ideal_solar_cell_0.5_μm_thick_by_direct_absorption_percent": 0.0}, "ground_state": {"method": "r²SCAN", "program": "dft", "energy_above_hull_meV_per_atom": 0, "magnetic_order": "none"}, "notes_on_the_results": {"notes": ["Every transition is moved up by 1.27 eV, which makes the least direct gap 8.10 eV, as in HSE06. The band gap in HSE06 is 8.04 eV, and without phonons nothing is absorbed between the two.", "The transition across r²SCAN's least direct gap, at Γ, is forbidden or nearly so: its Kane energy 2|p|²/m is under 0.01 eV. The first transition at that point whose mean Kane energy is 1 eV or more lies 0.20 eV higher.", "Up to 15 eV, the mean ε₂, smoothed by 0.1 eV, has a peak of 2.3 at 11.6 eV.", "Spin–orbit coupling, which is left out, narrows the least direct gap by 0.26 eV, and may move the onsets by as much."]}, "run_times": {"this_property": ["HSE06 single point with band energies (10 atoms, 3×3×3 k-mesh, bands at 3 k-points): 6 s on 16 vCPUs (AMD EPYC).", "r²SCAN single point with independent-particle optics, 2 runs (10 atoms, 5×5×5 k-mesh): 6 s (1 k-point for the optics, 28 empty bands) and 93 s (45 empty bands, k·p interpolation between the k-points) on 4 vCPUs.", "Together these used 8.2 vCPU-minutes."]}}